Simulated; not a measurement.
{"formula": "BaAu3Ga", "space_group": "P4/nmm", "property": "electric field gradients and quadrupole couplings", "method": {"name": "r²SCAN", "program": "dft", "known_error": "These runs use's own PAW data, which differ from the ground state's."}, "notes": ["The gradients are for atoms at rest. Vzz is the tensor's principal value of largest size. A coupling is the size of eQVzz/h, for the isotope's tabulated quadrupole moment Q (Stone, IAEA, INDC(NDS)-0833, 2021). A site's number counts its element's sites in the structure's order.", "Spin–orbit coupling is left out, which can move the gradients at and beside Au. In our tests it moved some heavy elements' by next to nothing, and Bi's in Bi₂Se₃ by over half."], "caution": "Some of these results are doubtful; see the notes after them.", "structure": {"origin_choice": 2, "cell": {"a": 6.741, "c": 5.218}, "sites": [["Ba", "2a", 0.75, 0.25, 0], ["Au", "2c", 0.25, 0.25, 0.185], ["Au", "4e", 0, 0, 0.5], ["Ga", "2c", 0.25, 0.25, 0.7071]], "relaxed_in": "r²SCAN", "starting_structure": "a calculated one, made by putting other elements into a structure from the Materials Project or the Crystallography Open Database and relaxing it with the learned potential PET-OMat"}, "values": {"sites": {"Ba": {"Vzz_1e21_V_per_m2": 1.14, "asymmetry": 0.0, "isotope": "137Ba", "quadrupole_coupling_size_MHz": 6.52, "highest_NQR_line_MHz": 3.26}, "Au1": {"Vzz_1e21_V_per_m2": -19.6, "asymmetry": 0.0, "Vzz_axis": "along c (towards a neighbouring Ga)", "isotope": "197Au", "quadrupole_coupling_size_MHz": 259, "highest_NQR_line_MHz": 130}, "Au2": {"Vzz_1e21_V_per_m2": -30.5, "asymmetry": 0.02, "Vzz_axis": "at 19° to its shortest bond (to Ga)", "isotope": "197Au", "quadrupole_coupling_size_MHz": 404, "highest_NQR_line_MHz": 202}, "Ga": {"Vzz_1e21_V_per_m2": -2.43, "asymmetry": 0.0, "isotope": "69Ga", "quadrupole_coupling_size_MHz": 10.1, "highest_NQR_line_MHz": 5.03}}}, "ground_state": {"method": "r²SCAN", "program": "dft", "energy_above_hull_meV_per_atom": 0, "magnetic_order": "none"}, "notes_on_the_results": {"notes": ["By Löwdin's projections in the DFT code, Au1's d orbitals hold 9.67 electrons, and dxy + dx²−y² − (dxz + dyz)/2 − dz² is +0.07, with z along the axis of Vzz; Au2's d orbitals hold 9.71 electrons, and dxy + dx²−y² − (dxz + dyz)/2 − dz² is +0.07, with z along the axis of Vzz. These counts move charge from anions to cations, so they compare only between sites with like neighbours, and to about 0.03 electron. A positive imbalance makes Vzz more positive, but uneven p orbitals, which aren't counted, often outweigh it.", "The gradient at Au1 and Au2 is less sure than the known error says. Those of linear gold(I) were 11 to 38% too small, and those of square-planar gold(III) up to 1.9 mm/s off, most of all where the measured one is near zero.", "At Ba and Ga, a coarser mesh of k-points may change the gradient by up to a quarter, or by 0.04 × 10²¹ V/m² where it is small."]}, "run_times": {"this_property": ["r²SCAN single point with electric field gradients (10 atoms, 1,620 k-points): 2.9 min on 4 vCPUs (Intel Xeon).", "r²SCAN single point with electric field gradients on a coarser k-mesh as a check (10 atoms, 768 k-points): 24 s on 4 vCPUs (Intel Xeon).", "r²SCAN single point (10 atoms, 360 k-points): 50 s on 4 vCPUs (Intel Xeon).", "Together these used 17 vCPU-minutes."]}}